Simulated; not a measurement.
{"formula": "RbK2PaS4", "space_group": "P2/m", "property": "relaxed structure and formation energy", "method": {"name": "r²SCAN+rVV10", "program": "dft", "known_error": "On compounds of Pa to Cm in our tests, with or without rVV10, it missed over 50 measured formation enthalpies by 0.07 to 0.08 eV per atom and 147 volumes by 2.2% on average. Its competing phases and elements may have used any of our builds. Put on one zero, their energies agreed within 0.13 meV per atom in nine of ten, but about one magnetic run in fifty ended in another state."}, "notes": ["A learned potential took the relaxation's first steps, and DFT finished it. No distortion of lower symmetry was looked for, except any that an order of spins or orbitals brings, so the crystal may be unstable against one.", "The values with spin–orbit coupling rest on a further run, with no atom moved. All the others leave it out. With Pa to Cm we haven't tested the coupling's effect on the formation energy against measurement, and it can differ much between functionals and between programs.", "The hull is built from a list of measured and predicted phases of these elements, in the same method. Most of those were relaxed by a learned potential and then loosely by DFT, which in a few left the potential's cell as it was.", "In our tests the cohesive energies of Th to Cm missed by up to 1 eV per atom.", "A label such as K1 counts that element's sites, in the structure's order.", "The formation energy is relative to bcc Rb, bcc K, tetragonal Pa and orthorhombic S₈.", "Our list of phases has no other structure of this formula, so none was compared.", "Few compounds of Pa have been made, so a missing competing phase is likelier than usual.", "Protactinium has no stable isotope, so this crystal is radioactive.", "The gap in r²SCAN+rVV10 is typically 20 to 30% too narrow, by our tests.", "With spin–orbit coupling a gap in r²SCAN+rVV10 is usually too narrow, so it needn't be nearer the real one than the gap without."], "values": {"formation_energy_eV_per_atom": -1.686, "energy_above_hull_meV_per_atom": 54, "cohesive_energy_eV_per_atom": 4.42, "band_gap_eV": 1.75, "gap_is_direct": false, "least_direct_gap_eV": 1.86, "density_g_per_cm3": 3.69, "volume_Å3_per_atom": 29.43, "magnetic_order": "none", "formation_energy_with_spin_orbit_eV_per_atom": -1.693, "band_gap_with_spin_orbit_eV": 1.51, "least_direct_gap_with_spin_orbit_eV": 1.71, "dimensions_of_bonding": 3, "is_polar": false, "nearest_neighbours_Å": {"Pa–S": 2.54, "K–S": 3.06, "Rb–S": 3.18}, "neighbours": {"Rb": "6 S (4 at 3.18 and 2 at 3.23 Å)", "K1": "6 S (4 at 3.37 and 2 at 3.77 Å) [KS₆ octahedron, uneven bonds, angles 77 to 103°]", "K2": "6 S (4 at 3.06 and 2 at 3.13 Å) [KS₆ octahedron, angles 75 to 105°]", "Pa": "6 S (2 at 2.54 and 4 at 2.77 Å) [PaS₆ octahedron, angles 81 to 99°]", "S1": "2 Pa at 2.77 Å (99° apart), 3 K (1 at 3.13 and 2 at 3.37 Å) and 1 Rb at 3.23 Å", "S2": "1 Pa at 2.54 Å, 3 K (2 at 3.06 and 1 at 3.77 Å) and 2 Rb at 3.18 Å"}, "lowest_mixture_of_other_formulas": [{"formula": "K3PaS4", "space_group": "P2/c", "share_of_atoms": 0.667, "formation_energy_eV_per_atom": -1.751, "structure_is_by_analogy": true}, {"formula": "Rb3PaS4", "space_group": "P2/c", "share_of_atoms": 0.333, "formation_energy_eV_per_atom": -1.719, "structure_is_by_analogy": true}], "energy_above_that_mixture_meV_per_atom": 54}, "structure": {"cell": {"a": 7.571, "b": 4.209, "c": 7.849, "beta": 109.72}, "sites": [["Rb", "1a", 0, 0, 0], ["K", "1e", 0.5, 0.5, 0], ["K", "1g", 0.5, 0, 0.5], ["Pa", "1f", 0, 0.5, 0.5], ["S", "2m", 0.2063, 0, 0.7003], ["S", "2n", 0.2079, 0.5, 0.305]], "relaxed_in": "r²SCAN+rVV10", "before_relaxation": {"source": "a calculated one from the Alexandria database", "space_group": "P2/m", "cell": {"a": 7.735, "b": 4.255, "c": 7.976, "beta": 110.81}, "sites": [["Rb", "1a", 0, 0, 0], ["K", "1e", 0.5, 0.5, 0], ["K", "1g", 0.5, 0, 0.5], ["Pa", "1f", 0, 0.5, 0.5], ["S", "2m", 0.2042, 0, 0.6994], ["S", "2n", 0.2029, 0.5, 0.3092]]}}, "notes_on_the_results": {"notes": ["Through its 6 S, Pa shares edges with 2 Pa. That count leaves out Rb and K.", "No moments survive from a start with parallel spins.", "The band gap is indirect, from the zone-boundary point k = (0.5, 0, −0.5) to the zone-boundary point k = (0, 0.5, 0). The least direct gap lies at the zone-boundary point k = (0.5, 0, −0.5). Here k is in the reciprocal axes of the conventional cell."]}, "run_times": {"relaxation_and_ground_state": ["The learned potential PET-MAD, first guess at the structure, which DFT may not use (8 atoms): 13 s on 4 vCPUs (AMD EPYC).", "r²SCAN+rVV10 single point, 3 runs (8 atoms): from 13 s (32 k-points) to 28 s (168 k-points) on 4 vCPUs (Intel Xeon), summing to 63 s.", "r²SCAN+rVV10 relaxation (8 atoms, 48 k-points, 6 steps): 14 s on 16 vCPUs (Intel Xeon).", "r²SCAN+rVV10 single point with band energies (8 atoms, 48 k-points, bands at 109 k-points): 14 s on 16 vCPUs (Intel Xeon).", "r²SCAN+rVV10 single point with band energies, 2 runs (8 atoms, 48 k-points): 21 s (bands at 19 k-points) and 26 s (bands at 38 k-points) on 4 vCPUs (Intel Xeon).", "r²SCAN+rVV10+SOC single point with band energies, 2 runs (8 atoms, 32 k-points): 7 s (bands at 12 k-points) and 12 s (with a search for the band edges over many further k-points) on 16 vCPUs (Intel Xeon).", "Together these used 21 vCPU-minutes."]}}